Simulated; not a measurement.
{"series": "Permittivity and gap: perovskite NaTaO₃, as a (110) film under biaxial strain", "what_changes": "the strain", "about": "These values are gathered from the members' own records, and the series may have further members that aren't given here. A pair of members is compared in the methods that have both. The methods disagree on it if two put it in opposite orders, each by more than any stated margin, and it's otherwise too close to tell if one is within that margin. Signs are counted likewise. A percentage is null where the mean size is within the margin. Agreement between methods doesn't show that they're right.", "quantities": [{"quantity": "1000 over the static permittivity normal to the film", "methods_and_checks": ["DFT in VASP at 0 K, in small ordered cells, from structures that the learned potential PET-MAD proposed. Each functional has its own relaxations. A ferroelectric cell's permittivity is that of one frozen domain. So a dopant or strain that makes it more polar can lower it here, and yet raise it at room temperature, by bringing the Curie point nearer. No such permittivity has a check against measurements. Of the checks against measurements that bear on such cells, r²SCAN+rVV10 passed 2 and missed 3, as the members' records say. "]}, {"quantity": "1000 over the mean static permittivity", "methods_and_checks": ["DFT in VASP at 0 K, in small ordered cells, from structures that the learned potential PET-MAD proposed. Each functional has its own relaxations. A ferroelectric cell's permittivity is that of one frozen domain. So a dopant or strain that makes it more polar can lower it here, and yet raise it at room temperature, by bringing the Curie point nearer. No such permittivity has a check against measurements. Of the checks against measurements that bear on such cells, r²SCAN+rVV10 passed 2 and missed 3, as the members' records say. "]}, {"quantity": "the permittivity between fields of ±1 MV/cm normal to the film", "methods_and_checks": ["DFT in VASP at 0 K, in small ordered cells, from structures that the learned potential PET-MAD proposed. Each functional has its own relaxations. Of the checks against measurements that bear on such cells, r²SCAN+rVV10 passed none and missed 1, as the members' records say."]}, {"quantity": "the gap, in eV", "methods_and_checks": ["DFT in VASP at 0 K, in small ordered cells, from structures that the learned potential PET-MAD proposed. Each functional has its own relaxations, but for the hybrids and any G₀W₀, which are on the r²SCAN+rVV10 structures. Of the checks against measurements that bear on such cells, HSE06 passed 1 and missed none, as the members' records say."], "agreement": {"margin": 0.02, "all methods": {"on_each_pair's_order": {"agree": 3, "disagree": 0}}, "PBEsol against r²SCAN+rVV10": {"on_each_pair's_order": {"agree": 3, "disagree": 0}, "mean_difference": -0.587, "mean_absolute_difference_as_percent_of_the_mean_size": 18.0}, "LDA against r²SCAN+rVV10": {"on_each_pair's_order": {"agree": 3, "disagree": 0}, "mean_difference": -0.527, "mean_absolute_difference_as_percent_of_the_mean_size": 16.1}, "HSE06 against r²SCAN+rVV10": {"on_each_pair's_order": {"agree": 3, "disagree": 0}, "mean_difference": 0.99, "mean_absolute_difference_as_percent_of_the_mean_size": 30.3}, "dielectric-dependent hybrid against r²SCAN+rVV10": {"on_each_pair's_order": {"agree": 3, "disagree": 0}, "mean_difference": 1.23, "mean_absolute_difference_as_percent_of_the_mean_size": 37.6}}}]}